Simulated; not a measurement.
{"formula": "MnPt6Sb", "space_group": "P4/mmm", "property": "relaxed structure and formation energy", "method": {"name": "r²SCAN", "program": "our DFT code", "known_error": "On magnetic metals in our tests, it missed measured formation enthalpies by 0.08 eV per atom and volumes by 2% on average. Its competing phases and elements may have used one too. Put on one zero, their energies agreed within 0.13 meV per atom in nine of ten, but about one magnetic run in fifty ended in another state."}, "notes": ["A learned potential took the relaxation's first steps, and DFT finished it. No distortion of lower symmetry was looked for, except any that an order of spins or orbitals brings, so the crystal may be unstable against one.", "The values with spin–orbit coupling rest on a further run, with no atom moved and the spins started along c. All the others leave it out. In our tests on six compounds, our DFT code and VASP differed by 0.01 eV per atom on average in the coupling's effect on the formation energy.", "The hull is built from a list of measured and predicted phases of these elements, in the same method. Most of those were relaxed by a learned potential and then loosely by DFT, which in a few left the potential's cell as it was.", "In our tests the cohesive energies of 22 transition metals missed by 0.4 eV per atom on average, and a compound carries its elements' errors in proportion.", "The states at the Fermi level are averaged over about 0.1 eV.", "A label such as Pt1 counts that element's sites, in the structure's order.", "The formation energy is relative to antiferromagnetic δ-Mn (lower in r²SCAN than its usual form), fcc Pt and rhombohedral Sb.", "Our list of phases has no other structure of this formula, so none was compared.", "r²SCAN can give a metal moments that are too large, or that the real one lacks, and can choose the wrong order."], "structure": {"cell": {"a": 3.97, "c": 8.013}, "sites": [["Mn", "1a", 0, 0, 0], ["Pt", "1c", 0.5, 0.5, 0], ["Pt", "1d", 0.5, 0.5, 0.5], ["Pt", "4i", 0, 0.5, 0.2407], ["Sb", "1b", 0, 0, 0.5]], "relaxed_in": "r²SCAN", "before_relaxation": {"source": "a calculated one from the Alexandria database", "space_group": "P4/mmm", "cell": {"a": 3.997, "c": 8.069}, "sites": [["Mn", "1a", 0, 0, 0], ["Pt", "1c", 0.5, 0.5, 0], ["Pt", "1d", 0.5, 0.5, 0.5], ["Pt", "4i", 0, 0.5, 0.2398], ["Sb", "1b", 0, 0, 0.5]]}}, "values": {"formation_energy_eV_per_atom": -0.362, "energy_above_hull_meV_per_atom": 35, "cohesive_energy_eV_per_atom": 5.34, "band_gap_eV": 0.0, "states_at_fermi_level_per_eV_per_atom": 0.48, "unenhanced_sommerfeld_coefficient_mJ_per_K2_per_mol_of_atoms": 1.13, "density_g_per_cm3": 17.71, "volume_Å3_per_atom": 15.79, "magnetic_order": "antiferromagnetic", "kind_of_order_is_decided_in_this_method": true, "net_moment_μB_per_formula_unit": 0.0, "formation_energy_with_spin_orbit_eV_per_atom": -0.33, "band_gap_with_spin_orbit_eV": 0.0, "states_at_fermi_level_with_spin_orbit_per_eV_per_atom": 0.45, "dimensions_of_bonding": 3, "is_polar": false, "nearest_neighbours_Å": {"Mn–Pt": 2.77, "Pt–Pt": 2.77, "Pt–Sb": 2.81}, "neighbours": {"Mn": "12 Pt (8 at 2.77 and 4 at 2.81 Å) [cuboctahedron]", "Pt1": "8 Pt at 2.77 Å and 4 Mn at 2.81 Å [cuboctahedron]", "Pt2": "4 Sb at 2.81 Å and 8 Pt at 2.87 Å [cuboctahedron]", "Pt3": "2 Mn at 2.77 Å, 8 Pt (2 at 2.77, 4 at 2.81 and 2 at 2.87 Å) and 2 Sb at 2.87 Å [cuboctahedron]", "Sb": "12 Pt (4 at 2.81 and 8 at 2.87 Å) [cuboctahedron]"}, "shortest_distances_of_other_pairs_Å": {"Mn–Mn": 3.97, "Sb–Sb": 3.97}, "lowest_mixture_of_other_formulas": [{"formula": "MnPt5Sb", "space_group": "P4/mmm", "share_of_atoms": 0.716, "formation_energy_eV_per_atom": -0.452, "structure_is_from": "OQMD"}, {"formula": "MnPt8", "space_group": "I4/mmm", "share_of_atoms": 0.204, "formation_energy_eV_per_atom": -0.241, "structure_is_by_analogy": true}, {"formula": "Pt5Sb2", "space_group": "Cmcm", "share_of_atoms": 0.08, "formation_energy_eV_per_atom": -0.302, "structure_is_by_analogy": true}], "energy_above_that_mixture_meV_per_atom": 35}, "notes_on_the_results": {"notes": ["The relaxed crystal is itself among the listed phases, one from Alexandria."]}, "run_times": {"relaxation_and_ground_state": ["The learned potential PET-OMat, first guess at the structure, which DFT may not use (8 atoms): 10 s on 4 vCPUs (AMD EPYC).", "Our DFT code, r²SCAN single point, 8 runs (8 atoms, spin-polarised): from 13 s (64 k-points) to 28 s (648 k-points) on 4 vCPUs (AMD EPYC), summing to 2.7 min.", "Our DFT code, r²SCAN single point, 8 runs (spin-polarised): from 10 s (16 atoms, 196 k-points, light settings) to 43 s (32 atoms, 108 k-points, light settings) on 16 vCPUs (AMD EPYC), summing to 3.0 min.", "Our DFT code, r²SCAN relaxation, 2 runs (spin-polarised, 4 steps): 12 s (8 atoms, 294 k-points) and 28 s (16 atoms, 324 k-points) on 16 vCPUs (AMD EPYC).", "Our DFT code, r²SCAN single point with band energies (16 atoms, 324 k-points, bands at 111 k-points, spin-polarised): 43 s on 16 vCPUs (AMD EPYC).", "Our DFT code, r²SCAN single point with density of states (16 atoms, 98 k-points, 784-point k-mesh for the density of states, spin-polarised): 25 s on 16 vCPUs (AMD EPYC).", "Our DFT code, r²SCAN+SOC single point with density of states (16 atoms, 98 k-points, 784-point k-mesh for the density of states): 8.0 min on 16 vCPUs (AMD EPYC).", "Together these used 3.6 vCPU-hours."]}}